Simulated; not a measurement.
{"property": "binding energies and charge levels of a defect pair", "host": "bixbyite Y₂O₃", "formula": "Y2O3", "space_group": "Ia-3", "defect": "N on a site of O next to N on a site of O", "symbol": "N_O–N_O", "method": "The defects' values and the gaps are calculated by DFT, and not measured. The main ones are the hybrid HSE06's, with PBE0's and r²SCAN's beside them where those were obtained. The program is the DFT code, a plane-wave PAW code, at 420 eV, with one mean-value k-point in each supercell. In every functional the cell is held at r²SCAN's lattice, and the host's sites and the distances between them are r²SCAN's. At each charge r²SCAN relaxed many starts in the small cell (sites, bonds made or broken, spins and random moves), and the best of those in the main cell. HSE06 then relaxed the best few at the charges that might be stable, with further starts where a carrier might settle on one atom. PBE0, whose gap is wider, relaxed HSE06's lowest states again. Charged cells have Kumagai and Oba's correction (Phys. Rev. B 89, 195205), by our own code, with the static permittivity. Band edges are the perfect crystal's in the same functional, a hybrid's from a coarse mesh plus r²SCAN's change to a fine one, and they aren't shifted to the measured gap. As a check of the size, r²SCAN's lowest structures were relaxed again in the large cell. There is no spin–orbit coupling, dispersion term or vibrational energy. Each run's spin is collinear and fixed. Open shells with no net spin were tried only on dangling bonds in a covalent crystal, or where some moments had turned over by themselves. Holes on separate anions were mostly tried only with parallel spins, so their net spin is undecided.", "known_error": "Against 60 measured levels of pairs, most of them in Si and none a deep one in an oxide, this method's HSE06 missed by 0.09 eV on average and by at most 0.42, so close levels or spins may be in the wrong order, and 14 of the 60 came out metastable or at or beyond a band's edge. Against 18 measured binding energies HSE06 missed by 0.21 eV on average and by at most 0.74, nearly always binding too strongly. Other functionals' values weren't checked against measurements. Levels in wide-gap oxides and nitrides are probably less sure, since they move with the share of exact exchange. The large cell moved about 95% of r²SCAN's levels and bindings by 0.09 eV or less, though it tends to move a layered host's further. Searching 61 defects again, with three times the random moves, found a lower state in HSE06 for 5 of them, by 0.2 to 0.5 eV, and at 7 of 183 stable charges.", "definitions": "The two parts are nearest neighbours of their kinds of site, and an interstitial lies beside its partner or on an atom beside it. A binding energy is the separate parts' energy less the pair's, so it's positive where they attract. At a fixed charge the parts share it in the cheapest way that their counted states allow, which may leave a hole (h⁺) or an electron (e⁻) to the crystal. At a given Fermi level each has its own stable charge, and electrons come and go at that level. A neutral defect is the lowest of its neutral state and its charged ones with their carriers given to the crystal, at the band's edge or self-trapped. Each charge has the lowest sites, shape and spin that were found for it, so a level may join states on unlike sites. Levels are thermodynamic. Stable charges, structures and unlabelled values are HSE06's. A level at or just beyond an edge is of a localised state, and may lie inside the real gap, above all where HSE06's is too narrow. Another functional's values are for the same charges, from its own valence band, and may lie outside its own gap. They're left out where no such state was obtained in it, or its lowest isn't counted. A state isn't counted if a carrier has over 30% of its weight spread on the far half of the atoms, so shallow, hydrogen-like levels are missing, and such a donor or acceptor shows as charged across the gap. Nor is one in which the host breaks down at an extreme charge, by joining its anions with more holes than the parts bring or by further atoms leaving their sites, though most that have a milder charge's shape do count, as do most pairs with v_O at +2. Such states weren't searched in full. A state's energy is its cell's less the perfect cell's, with its electrons exchanged at the valence band's top and no reservoir for its atoms. Its nearest atoms are in Å from its middle. An atom's moment is the spin in its share of the cell, which can be a neighbour's dangling bond's. A small v is a vacancy.", "notes_with_values_in_HSE06_unless_they_name_another_method": ["Some of these results are doubtful; see the notes after them."], "band_gap_eV": {"HSE06": 5.66, "PBE0": 6.38, "r2SCAN": 4.68}, "binding_energies": {"at_fixed_charge": [{"reaction": "N_O(+2) + N_O(+2) → N_O–N_O(+4)", "binding_eV": {"HSE06": 2.92, "PBE0": 2.92, "r2SCAN": 3.15, "r2SCAN_in_the_large_cell": 3.22}}, {"reaction": "N_O(+1) + N_O(+2) → N_O–N_O(+3)", "binding_eV": {"HSE06": 4.2, "PBE0": 4.21, "r2SCAN": 4.26, "r2SCAN_in_the_large_cell": 4.27}}, {"reaction": "N_O(0) + N_O(+2) → N_O–N_O(+2)", "binding_eV": {"HSE06": 4.05, "PBE0": 4.05, "r2SCAN": 4.02, "r2SCAN_in_the_large_cell": 4.02}}, {"reaction": "N_O(0) + N_O(+1) → N_O–N_O(+1)", "binding_eV": {"HSE06": 3.07, "PBE0": 3.07, "r2SCAN": 3.01, "r2SCAN_in_the_large_cell": 3.0}}, {"reaction": "N_O(-1) + N_O(-1) → N_O–N_O(-2)", "binding_eV": {"HSE06": -0.29, "PBE0": -0.29, "r2SCAN": -0.29, "r2SCAN_in_the_large_cell": -0.29}}], "by_fermi_level_in_HSE06": [{"fermi_level": "the host's own trapped hole's", "reaction": "N_O(+4) + N_O(+4) + 4 e⁻ → N_O–N_O(+4)", "binding_eV": {"HSE06": -1.67}}, {"fermi_level": "mid-gap", "reaction": "N_O(-1) + N_O(-1) → N_O–N_O(+2) + 4 e⁻", "binding_eV": {"HSE06": 1.15}}, {"fermi_level": "the conduction band's bottom", "reaction": "N_O(-1) + N_O(-1) → N_O–N_O(-2)", "binding_eV": {"HSE06": -0.29}}], "between_neutral_defects_in_HSE06": {"binding_eV": {"HSE06": 1.02}, "with_their_carriers_in_the_crystal": []}, "further_apart_in_r2SCAN": {"charge": -2, "about": "Some pairings beyond nearest neighbours, on the nearest pair's kinds of site, each relaxed once at its spin, with no search. A negative energy means that it's bound more strongly.", "pairings": [{"sites_apart_Å": 3.93, "energy_above_the_nearest_pair_eV": {"r2SCAN": -0.02}}, {"sites_apart_Å": 4.24, "energy_above_the_nearest_pair_eV": {"r2SCAN": 0.01}}, {"sites_apart_Å": 4.55, "energy_above_the_nearest_pair_eV": {"r2SCAN": 0.0}}, {"sites_apart_Å": 4.57, "energy_above_the_nearest_pair_eV": {"r2SCAN": 0.03}}, {"sites_apart_Å": 4.67, "energy_above_the_nearest_pair_eV": {"r2SCAN": -0.09}}, {"sites_apart_Å": 4.67, "energy_above_the_nearest_pair_eV": {"r2SCAN": -0.08}}, {"sites_apart_Å": 4.87, "energy_above_the_nearest_pair_eV": {"r2SCAN": -0.11}}]}}, "stable_charges_in_HSE06": [4, 3, 2, 1, -2], "charge_transition_levels": [{"transition": "(+4/+3)", "above_valence_band_eV": {"HSE06": 0.78, "PBE0": 1.15, "r2SCAN": 0.13, "r2SCAN_in_the_large_cell": 0.22}, "below_conduction_band_in_HSE06_eV": 4.88}, {"transition": "(+3/+2)", "above_valence_band_eV": {"HSE06": 1.65, "PBE0": 2.02, "r2SCAN": 0.81, "r2SCAN_in_the_large_cell": 0.86}, "below_conduction_band_in_HSE06_eV": 4.01}, {"transition": "(+2/+1)", "above_valence_band_eV": {"HSE06": 3.04, "PBE0": 3.43, "r2SCAN": 2.25, "r2SCAN_in_the_large_cell": 2.28}, "below_conduction_band_in_HSE06_eV": 2.62}, {"transition": "(+1/-2)", "above_valence_band_eV": {"HSE06": 3.24, "PBE0": 3.63, "r2SCAN": 2.43, "r2SCAN_in_the_large_cell": 2.44}, "below_conduction_band_in_HSE06_eV": 2.42}], "levels_of_metastable_charges_between": [{"transition": "(+1/0)", "above_valence_band_eV": {"HSE06": 3.53, "r2SCAN": 2.69}, "below_conduction_band_in_HSE06_eV": 2.13}, {"transition": "(0/-1)", "above_valence_band_eV": {"HSE06": 3.26, "r2SCAN": 2.33}, "below_conduction_band_in_HSE06_eV": 2.4}, {"transition": "(-1/-2)", "above_valence_band_eV": {"HSE06": 2.93, "r2SCAN": 2.28}, "below_conduction_band_in_HSE06_eV": 2.73}], "parts_alone": {"N_O": {"stable_charges_in_HSE06": [4, 2, 0, -1], "charge_transition_levels": [{"transition": "(+4/+2)", "above_valence_band_eV": {"HSE06": 1.28, "PBE0": 1.65, "r2SCAN": 0.44, "r2SCAN_in_the_large_cell": 0.49}, "below_conduction_band_in_HSE06_eV": 4.38}, {"transition": "(+2/0)", "above_valence_band_eV": {"HSE06": 1.78, "PBE0": 2.15, "r2SCAN": 0.91, "r2SCAN_in_the_large_cell": 0.94}, "below_conduction_band_in_HSE06_eV": 3.88}, {"transition": "(0/-1)", "above_valence_band_eV": {"HSE06": 2.44, "PBE0": 2.83, "r2SCAN": 1.71, "r2SCAN_in_the_large_cell": 1.71}, "below_conduction_band_in_HSE06_eV": 3.22}], "levels_of_metastable_charges_between": [{"transition": "(+4/+3)", "above_valence_band_eV": {"HSE06": 1.36, "PBE0": 1.73, "r2SCAN": 0.43, "r2SCAN_in_the_large_cell": 0.46}, "below_conduction_band_in_HSE06_eV": 4.3}, {"transition": "(+3/+2)", "above_valence_band_eV": {"HSE06": 1.2, "PBE0": 1.58, "r2SCAN": 0.45, "r2SCAN_in_the_large_cell": 0.52}, "below_conduction_band_in_HSE06_eV": 4.46}, {"transition": "(+2/+1)", "above_valence_band_eV": {"HSE06": 2.06, "PBE0": 2.45, "r2SCAN": 1.24, "r2SCAN_in_the_large_cell": 1.27}, "below_conduction_band_in_HSE06_eV": 3.6}, {"transition": "(+1/0)", "above_valence_band_eV": {"HSE06": 1.49, "PBE0": 1.86, "r2SCAN": 0.58, "r2SCAN_in_the_large_cell": 0.61}, "below_conduction_band_in_HSE06_eV": 4.17}]}}, "states": [{"method": "HSE06", "charge": 4, "stable_for_fermi_levels_eV": [0.0, 0.78], "net_spin_μB": 0, "structure": "One N lies between the sites, with 1 N at 1.10 Å, 3 O at 2.26 to 2.90 Å and 3 Y at 2.70 to 2.78 Å. One N lies 0.65 Å from a 4-fold site of O, with 1 N at 1.10 Å, 4 Y at 2.59 to 3.05 Å and 7 O at 2.60 to 3.33 Å. A 4-fold site of O is empty, 2.04 Å from the N and 2.88 Å from the N. Those two atoms are 1.10 Å apart.", "energy_eV": {"HSE06": 363.183}, "of_which_Kumagai_Oba_correction_eV": 1.921, "nearest_atoms": ["N -0.03 -0.19 -0.48", "N 1.01 0.01 -0.80", "O -0.49 -2.28 -1.23", "Y -2.26 -1.58 0.14", "Y 0.65 -1.15 2.65", "Y 0.81 2.22 0.54", "O 1.83 0.55 1.61", "Y 0.42 -1.26 -3.01", "Y -1.94 1.76 3.16", "O -0.85 -2.45 1.69", "O -0.60 0.14 3.96", "Y 3.38 -0.83 0.40", "O -0.71 2.57 -1.06", "O -0.66 3.04 1.80", "O -3.21 0.17 -0.71", "Y 2.92 1.65 -2.52", "O 2.15 2.98 -0.89"], "next_state_found": {"method": "HSE06", "higher_by_eV": {"HSE06": 0.1}, "net_spin_μB": 0, "structure": "One N lies between the sites, with 1 N at 1.10 Å, 3 O at 2.57 to 3.07 Å and 5 Y at 2.58 to 3.25 Å. One N lies between the sites, with 1 N at 1.10 Å, 3 O at 2.57 to 3.07 Å and 5 Y at 2.58 to 3.25 Å. A 4-fold site of O is empty, 1.29 Å from the N and 2.07 Å from the N. A 4-fold site of O is empty, 2.07 Å from the N and 1.29 Å from the N. The two empty sites are 3.12 Å apart. Those two atoms are 1.10 Å apart."}}, {"method": "HSE06", "charge": 3, "stable_for_fermi_levels_eV": [0.78, 1.65], "net_spin_μB": 1, "structure": "One N lies 0.97 Å from a 4-fold site of O, with 1 N at 1.17 Å, 3 Y at 2.42 to 2.78 Å and 3 O at 2.94 to 3.12 Å. One N lies between the sites, with 1 N at 1.17 Å, 3 Y at 2.42 to 2.95 Å and 2 O at 2.90 to 2.97 Å. A 4-fold site of O is empty, 2.22 Å from the N and 1.10 Å from the N. Those two atoms are 1.17 Å apart. Its largest moments, in μB, are 0.43 on N and 0.42 on N.", "energy_eV": {"HSE06": 363.966}, "of_which_Kumagai_Oba_correction_eV": 1.089, "nearest_atoms": ["N 0.76 0.82 0.08", "N 0.06 -0.11 0.09", "Y 0.21 0.46 -2.25", "Y -2.16 -2.32 -1.54", "Y 0.29 -2.35 1.36", "Y -2.59 0.19 1.36", "Y 3.04 0.69 1.38", "O -3.52 -1.10 -0.25", "Y 0.17 3.23 1.34", "O -1.26 -3.48 0.15", "O -1.17 -1.13 2.59", "O -1.31 -0.85 -3.02", "O 1.75 -0.88 2.32", "O 1.63 2.03 2.62", "O -1.27 1.75 2.27"], "next_state_found": {"method": "HSE06", "higher_by_eV": {"HSE06": 0.29}, "net_spin_μB": 1, "structure": "One N lies between the sites, with 1 N at 1.16 Å, 4 Y at 2.40 to 3.07 Å and 3 O at 2.61 to 2.94 Å. One N lies 0.81 Å from a 4-fold site of O, with 1 N at 1.16 Å, 4 Y at 2.47 to 3.17 Å and 3 O at 2.75 to 3.14 Å. A 4-fold site of O is empty, 1.68 Å from the N and 2.77 Å from the N. Those two atoms are 1.16 Å apart. Its largest moments, in μB, are 0.44 on N and 0.39 on N."}}, {"method": "HSE06", "charge": 2, "stable_for_fermi_levels_eV": [1.65, 3.04], "net_spin_μB": 2, "structure": "One N lies 0.98 Å from a 4-fold site of O, with 1 N at 1.27 Å, 3 Y at 2.36 to 2.58 Å and 2 O at 2.92 to 3.03 Å. One N lies 0.98 Å from a 4-fold site of O, with 1 N at 1.27 Å, 3 Y at 2.36 to 2.58 Å and 2 O at 2.92 to 3.03 Å. Those two atoms are 1.27 Å apart. Its largest moments, in μB, are 0.85 on N and 0.85 on N.", "energy_eV": {"HSE06": 365.612}, "of_which_Kumagai_Oba_correction_eV": 0.471, "nearest_atoms": ["N 0.42 0.47 0.00", "N -0.42 -0.47 0.00", "Y 0.00 0.00 -2.27", "Y 0.07 -2.70 1.15", "Y -0.07 2.71 1.15", "Y -2.72 -0.26 1.16", "Y 2.72 0.27 1.16", "O -1.38 -1.60 2.51", "O 1.39 1.60 2.51", "O 1.53 -1.31 2.19", "O -1.53 1.31 2.18"]}, {"method": "HSE06", "charge": 1, "stable_for_fermi_levels_eV": [3.04, 3.24], "net_spin_μB": 1, "structure": "One N lies 0.92 Å from a 4-fold site of O, with 1 N at 1.37 Å and 3 Y at 2.27 to 2.48 Å. One N lies 0.92 Å from a 4-fold site of O, with 1 N at 1.37 Å and 3 Y at 2.27 to 2.48 Å. Those two atoms are 1.37 Å apart. Its largest moments, in μB, are 0.44 on N and 0.44 on N.", "energy_eV": {"HSE06": 368.654}, "of_which_Kumagai_Oba_correction_eV": 0.112, "nearest_atoms": ["N 0.46 0.51 0.00", "N -0.46 -0.51 0.00", "Y 0.00 0.00 -2.17", "Y -0.06 2.63 1.14", "Y 0.06 -2.63 1.14", "Y -2.64 -0.28 1.15", "Y 2.64 0.29 1.15", "O -1.38 -1.62 2.59", "O 1.38 1.62 2.59", "O 1.54 -1.29 2.23", "O -1.54 1.30 2.23"], "next_state_found": {"method": "HSE06", "higher_by_eV": {"HSE06": 0.18}, "net_spin_μB": 1, "structure": "One N lies between the sites, with 1 N at 1.37 Å, 4 Y at 2.32 to 3.09 Å and 1 O at 2.85 Å. One N lies 0.39 Å from a 4-fold site of O, with 1 N at 1.37 Å and 4 Y at 2.25 to 2.64 Å. A 4-fold site of O is empty, 1.58 Å from the N and 2.74 Å from the N. Those two atoms are 1.37 Å apart. Its largest moments, in μB, are 0.49 on N and 0.38 on N."}}, {"method": "HSE06", "charge": 0, "stable_for_fermi_levels_eV": null, "net_spin_μB": 0, "structure": "One N lies between the sites, with 1 N at 1.53 Å, 4 Y at 2.28 to 2.91 Å and 1 O at 2.85 Å. One N lies on a 4-fold site of O, with 1 N at 1.53 Å and 4 Y at 2.22 to 2.47 Å. A 4-fold site of O is empty, 1.52 Å from the N and 2.84 Å from the N. Those two atoms are 1.53 Å apart.", "energy_eV": {"HSE06": 372.185}, "of_which_Kumagai_Oba_correction_eV": 0}, {"method": "HSE06", "charge": -1, "stable_for_fermi_levels_eV": null, "net_spin_μB": 1, "structure": "One N lies on a 4-fold site of O, with 4 Y at 2.25 to 2.35 Å. One N lies on a 4-fold site of O, with 4 Y at 2.26 to 2.35 Å. Those two atoms are 2.97 Å apart. Its largest moments, in μB, are 0.48 on N and 0.46 on N.", "energy_eV": {"HSE06": 375.446}, "of_which_Kumagai_Oba_correction_eV": 0.12}, {"method": "HSE06", "charge": -2, "stable_for_fermi_levels_eV": [3.24, 5.66], "net_spin_μB": 0, "structure": "One N lies on a 4-fold site of O, with 4 Y at 2.20 to 2.27 Å. One N lies on a 4-fold site of O, with 4 Y at 2.21 to 2.27 Å. Those two atoms are 3.72 Å apart.", "energy_eV": {"HSE06": 378.372}, "of_which_Kumagai_Oba_correction_eV": 0.467, "nearest_atoms": ["N 0.16 -1.39 -1.23", "N -0.16 1.39 1.23", "Y 1.75 -2.39 -0.09", "Y -1.19 -2.39 -2.67", "Y 1.41 0.57 2.56", "Y -1.18 2.83 2.56", "Y -1.17 0.22 -0.38", "Y 1.39 -0.15 -2.67", "Y 1.06 2.83 -0.03", "O 2.76 1.86 1.09", "O 0.27 4.31 1.55", "O 0.17 1.84 4.14", "O -0.18 -0.94 -4.14", "O 0.28 1.55 -1.74", "O 3.11 -0.93 -1.34", "O -2.79 -1.07 -1.69", "O 0.18 -3.51 1.14"], "next_state_found": {"method": "HSE06", "higher_by_eV": {"HSE06": 0.07}, "net_spin_μB": 0, "structure": "One N lies on a 4-fold site of O, with 4 Y at 2.18 to 2.25 Å. One N lies on a 4-fold site of O, with 4 Y at 2.18 to 2.31 Å. Those two atoms are 3.01 Å apart."}}, {"method": "HSE06", "charge": -3, "stable_for_fermi_levels_eV": null, "net_spin_μB": 1, "structure": "One N lies on a 4-fold site of O, with 4 Y at 2.18 to 2.33 Å. One N lies on a 4-fold site of O, with 4 Y at 2.18 to 2.30 Å. Those two atoms are 3.02 Å apart. Its largest moments, in μB, are 0.10 on Y.", "energy_eV": {"HSE06": 384.453}, "of_which_Kumagai_Oba_correction_eV": 1.0}], "search": {"charges_tried": [-4, -3, -2, -1, 0, 1, 2, 3, 4, 5, 6], "r2SCAN_relaxations_in_the_small_cell": 625, "r2SCAN_relaxations_in_the_main_cell": 65, "HSE06_relaxations": 28}, "host_crystal": {"lattice": "relaxed in r²SCAN", "primitive_cell_Å": ["5.3046 5.3046 5.3046", "5.3046 -5.3046 -5.3046", "-5.3046 5.3046 -5.3046"], "atoms_Å": ["Y 0.0000 0.0000 0.0000", "Y 0.0000 5.3046 0.0000", "Y 0.0000 0.0000 -5.3046", "Y 5.3046 0.0000 0.0000", "Y -2.3069 5.3046 -2.6523", "Y 7.6115 0.0000 -2.6523", "Y 2.3069 0.0000 -2.6523", "Y 2.9977 5.3046 -2.6523", "Y 2.6523 2.9977 0.0000", "Y 2.6523 2.3069 -5.3046", "Y 7.9569 2.3069 0.0000", "Y -2.6523 2.9977 -5.3046", "Y 0.0000 2.6523 -7.6115", "Y 5.3046 2.6523 2.3069", "Y 5.3046 2.6523 -2.9977", "Y 0.0000 2.6523 -2.3069", "O 1.0434 1.4936 -3.9266", "O 4.2612 3.8110 -1.3780", "O -1.0434 3.8110 -3.9266", "O 6.3480 1.4936 -1.3780", "O 1.0434 9.1156 -1.3780", "O 4.2612 -3.8110 -3.9266", "O -1.0434 6.7981 -1.3780", "O 6.3480 -1.4936 -3.9266", "O 1.3780 6.3480 -3.8110", "O 3.9266 -1.0434 -1.4936", "O 1.3780 4.2612 -1.4936", "O 3.9266 1.0434 -3.8110", "O 3.9266 6.3480 3.8110", "O 1.3780 -1.0434 -9.1156", "O 3.9266 4.2612 1.4936", "O 1.3780 1.0434 -6.7981", "O 1.4936 6.6826 1.0434", "O 3.8110 -1.3780 -6.3480", "O 3.8110 6.6826 -1.0434", "O 1.4936 -1.3780 -4.2612", "O 3.8110 3.9266 -4.2612", "O 1.4936 1.3780 -1.0434", "O 1.4936 3.9266 -6.3480", "O 3.8110 1.3780 1.0434"], "static_permittivity_in_r2SCAN_xx_yy_zz": [12.8, 12.8, 12.8], "supercells": {"small": {"atoms": 80, "nearest_image_Å": 10.6}, "main": {"atoms": 160, "nearest_image_Å": 15, "matrix": [[-1, 1, 0], [0, -1, 1], [1, 2, 1]], "k_point": [-0.02, -0.23, -0.25]}, "large": {"atoms": 320, "nearest_image_Å": 18.4}}}, "notes_on_the_results": {"notes_with_values_in_HSE06_unless_they_name_another_method": ["N_O–N_O(+4) moves, in r²SCAN, by -0.20 eV in the large cell, so its energy isn't converged with the size.", "N_O–N_O(+4) has a state in which atoms of the host have joined or left their sites, which isn't counted, whether the host or a guest holds the further holes. It would lie under the less positive charges for a Fermi level below 0.87 eV. The state that is given lies 0.09 eV above it.", "N_O(+1) has another spin within 0.1 eV, so its spin is undecided.", "In HSE06 the host traps a hole by itself, 0.13 eV from the band's edge, so a further one that a defect holds no more than 0.05 eV deeper isn't counted."]}, "run_times": ["search of many r²SCAN relaxations, four at a time, in the small cell, 12 runs (80 atoms): 926 to 2,677 s each on 16 vCPUs (AMD EPYC).", "r²SCAN relaxation, in the main cell, 74 runs: 56 to 470 s each on 8 vCPUs (AMD EPYC, Intel Xeon).", "HSE06 band edges, in the primitive cell (40 atoms): 18 s on 32 vCPUs (AMD EPYC).", "r²SCAN band edges, in the primitive cell, 2 runs (40 atoms): 7 to 10 s each on 32 vCPUs (AMD EPYC).", "HSE06 relaxation, in the main cell, 29 runs: 6 to 40 s each on one H100.", "r²SCAN relaxation, in the large cell, 6 runs: 5 to 14 s each on one H100.", "PBE0 relaxation, in the main cell, 6 runs: 6 to 12 s each on one H100.", "PBE0 band edges, in the primitive cell (40 atoms): 13 s on 32 vCPUs (AMD EPYC)."]}